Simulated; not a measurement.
{"formula": "Zr3Ni2Pt2As4", "space_group": "Pm", "property": "band gap", "method": {"name": "HSE06, without phonons or spin–orbit coupling, but for the values that name the coupling", "program": "dft", "known_error": "In our tests HSE06 closed several narrow gaps, of up to 0.3 eV, and an optical one of 0.75 eV. A zero can also be false where the real crystal has a lower symmetry."}, "structure": {"cell": {"a": 6.569, "b": 3.883, "c": 7.421, "beta": 90.42}, "sites": [["Zr", "1a", 0, 0, 0], ["Zr", "1a", 0.484, 0, 0.8676], ["Zr", "1b", 0.5519, 0.5, 0.4941], ["Ni", "1a", 0.3961, 0, 0.2359], ["Ni", "1b", 0.6378, 0.5, 0.1286], ["Pt", "1a", 0.8614, 0, 0.6086], ["Pt", "1b", 0.1905, 0.5, 0.7441], ["As", "1a", 0.2492, 0, 0.5288], ["As", "1a", 0.766, 0, 0.2855], ["As", "1b", 0.2742, 0.5, 0.094], ["As", "1b", 0.7733, 0.5, 0.828]], "relaxed_in": "r²SCAN", "starting_structure": "a calculated one from the Open Quantum Materials Database"}, "values": {"band_gap_eV": 0.0, "band_gap_with_spin_orbit_eV": 0.0}, "ground_state": {"method": "r²SCAN", "program": "dft", "energy_above_hull_meV_per_atom": 78, "band_gap_eV": 0.0, "band_gap_with_spin_orbit_eV": 0.0, "magnetic_order": "none"}, "notes_on_the_results": {"notes": ["The valence and conduction bands overlap, by at least 0.14 eV.", "When HSE06 is made self-consistent with spin–orbit coupling, any gap is still under 0.05 eV."]}, "run_times": {"this_property": ["HSE06 single point with band energies (11 atoms, 105 k-points, bands at 16 k-points): 59 s on 16 vCPUs (AMD EPYC).", "HSE06+SOC single point with band energies (11 atoms, 105 k-points, bands at 3 k-points): 4.2 min on 32 vCPUs (AMD EPYC).", "Together these used 2.5 vCPU-hours."]}}